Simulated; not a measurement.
{"formula": "YCuTe2", "space_group": "P3m1", "property": "point defect", "of": {"defect": "Zr on Y's site"}, "method": {"name": "DD-RSH-CAM supercell at one k-point, with the atoms held where r²SCAN+rVV10 left them after a search in PBEsol, and corrected for its size", "program": "VASP 6.6.1, with our DFT code for the band gap and the permittivities, our DFT code for the step to the valence-band top, and pydefect 0.10.1 for the correction", "known_error": "Seventeen donors' levels were 0.19 eV from measured ones on average, but the six deeper than 0.1 eV were 0.4 off and the worst 1.7. Any check of this hybrid's levels against measurement, here or in the notes, used r²SCAN's step from the supercell's highest filled level to the valence-band top. None was repeated with the hybrid's own step, which is used here. That step is calculated in our DFT code, and is taken to be the same in VASP."}, "notes": ["Charges from +1 to −3 were calculated, in a supercell of 48 atoms whose images lie 11.0 Å apart. There, at one mean-value k-point, away from Γ, VASP relaxed 24 defect structures with PBEsol, and then, with r²SCAN+rVV10, the best at each charge that the defect held. A relaxation stops, often at its first step in the second functional, once it is predicted to gain under 4 meV more in the first or 8 meV in the second, and that gain is counted. One that runs out of steps may have up to 50 meV left. The size correction (after Kumagai and Oba) uses a static permittivity of 13.5 to 18.2 by axis.", "Where Zr has a partly filled d or f shell, its levels are less sure, since its structures and spins come from semilocal functionals, and a hybrid too can misplace such a shell.", "Only the nearest neighbours are listed, so longer bonds may be left out.", "The remaining notes are on the crystal's structure and ground state.", "r²SCAN+rVV10 puts Cu's and Ag's filled d levels too high, so such a compound's gap is typically 0.6 to 1.1 eV too narrow, and can close.", "With spin–orbit coupling a gap in r²SCAN+rVV10 is usually too narrow, so it needn't be nearer the real one than the gap without."], "caution": "The crystal's structure or ground state is in some doubt; see the notes after the results.", "values": {"host_band_gap_eV": 1.2, "stable_charges": [1, 0], "transition_levels": [{"charges": "+1/0", "above_valence_band_eV": 0.64, "below_conduction_band_eV": 0.56}]}, "structure": {"cell": {"a": 4.323, "c": 6.856}, "sites": [["Y", "1a", 0, 0, 0], ["Cu", "1b", "1/3", "2/3", 0.3732], ["Te", "1b", "1/3", "2/3", 0.7523], ["Te", "1c", "2/3", "1/3", 0.2771]], "relaxed_in": "r²SCAN+rVV10", "starting_structure": "a calculated one from the Open Quantum Materials Database"}, "ground_state": {"method": "r²SCAN+rVV10", "program": "our DFT code", "energy_above_hull_meV_per_atom": 29, "magnetic_order": "none"}, "notes_on_the_results": {"notes": ["VASP then ran DD-RSH-CAM on five of the defect's structures and on the perfect cell, with the atoms held. Those are the states that were stable in r²SCAN or might become so, with any other spin that lay lowest in PBEsol but that neither of the two could hold, and the hybrid hasn't tested any other charge. The valence-band top is the perfect cell's highest level, moved by DD-RSH-CAM's own step from its k-point to the true top, and the gap of 1.2 eV is DD-RSH-CAM's by our DFT code. These values leave out spin–orbit coupling, which narrows the ground state's gap by 0.23 eV. The step from the perfect cell's highest filled level to the valence-band top is 0.32 eV, by two DD-RSH-CAM runs in our DFT code on r²SCAN+rVV10's structures: the perfect supercell at its one k-point, and the crystal's own cell on a k-mesh. Having only one k-point shifts that level, usually downwards through the exact exchange, and counting the step from it cancels that error. DD-RSH-CAM's share of exact exchange falls from 100% at short range to 9% at long range, which is the inverse of the crystal's electronic permittivity, and is half way between at 0.4 Å. In our tests DD-RSH-CAM gives Cu₂O its measured gap, but makes those of CuCl, CuBr and CuI 0.5 to 0.8 eV too wide.", "As the Fermi level rises through the gap, the defect's charge goes from +1 to 0. (+1/0) lies 0.64 eV above the valence-band top and 0.56 eV below the conduction-band bottom. No negative state was found to be stable in the gap (though the crossing (0/−1) lies only 0.07 eV inside the conduction band).", "Counting from the valence-band top, the study from r²SCAN+rVV10's energies, in HSE06's gap of 1.1 eV, has (+1/0) at 0.68 eV. That puts (+1/0) 0.44 eV below HSE06's conduction-band bottom.", "At a charge of +1, it has 6 Te at 2.87 to 3.08 Å and 3 Cu at 3.52 to 3.56 Å, where Y had 6 Te at 3.02 to 3.14 Å and 3 Cu at 3.57 Å. At a charge of 0, with one unpaired electron and 80% of the atoms' spin on one Zr, it has 6 Te at 2.90 to 3.10 Å and 3 Cu at 3.59 to 3.66 Å, where Y had 6 Te at 3.02 to 3.14 Å and 3 Cu at 3.57 Å.", "The remaining notes are on the crystal's structure and ground state.", "Another structure of this formula, one from the Materials Project in space group P2/m, lies 7 meV per atom below the crystal."]}, "run_times": {"this_property": ["Our DFT code, r²SCAN DFPT permittivity and Born charges with their ground state (4 atoms, 196 k-points, 700-point k-mesh for the density and further k-points of its own for the field's response): 65 s on 4 vCPUs (AMD EPYC).", "Our DFT code, RPA@r²SCAN dielectric matrix at one q-point with its ground state (4 atoms, 9 k-points, 996 empty bands, 150 eV screening cutoff): 17 s on 16 vCPUs (AMD EPYC).", "Our DFT code, DD-RSH-CAM single point, 2 runs (4 atoms, 196 k-points): 31 s each on 16 vCPUs (AMD EPYC).", "Our DFT code, DD-RSH-CAM's screened stand-in single point with band energies (4 atoms, 196 k-points, bands at 3 k-points): 49 s on 16 vCPUs (AMD EPYC).", "Our DFT code, r²SCAN single point, 2 runs (4 atoms): 6 s (108 k-points) and 9 s (450 k-points) on 4 vCPUs (AMD EPYC).", "Our DFT code, r²SCAN single point with band energies, 3 runs (4 atoms, 243 k-points): from 10 s (bands at 12 k-points) to 15 s (bands at 142 k-points) on 4 vCPUs (AMD EPYC), summing to 36 s.", "Our DFT code, HSE06 single point with band energies (4 atoms, 196 k-points, bands at 3 k-points): 43 s on 16 vCPUs (AMD EPYC).", "Our DFT code, HSE06 single point (4 atoms, 196 k-points): 27 s on 16 vCPUs (AMD EPYC).", "Our DFT code, r²SCAN single point with band energies (4 atoms, 240 k-points, bands at 4 k-points): 5 s on 4 vCPUs (AMD EPYC).", "Our DFT code, r²SCAN DFPT Γ-point phonons, permittivity and Born charges with their ground state (4 atoms, 196 k-points, 700-point k-mesh for the density and further k-points of its own for the field's response): 81 s on 4 vCPUs (AMD EPYC).", "pydefect, finite-size charge corrections, 38 runs: 2 to 3 s each on 4 vCPUs, summing to 82 s.", "Our DFT code, DD-RSH-CAM single point of the perfect supercell for the step to the valence-band top (48 atoms, 1 k-point): 20 s on 16 vCPUs (Intel Xeon).", "Our DFT code, DD-RSH-CAM single point with band edges for the step to the valence-band top (4 atoms, 196 k-points): 9 s on 16 vCPUs (Intel Xeon).", "Its runs, timed or not, include those on the perfect crystal, and the semilocal search for the defect's structures."]}}